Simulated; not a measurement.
{"material": "amorphous ZrO₂", "defect": "Se in place of Zr", "method": "These results are calculated by density functional theory, in the hybrid HSE06 unless a key names another functional. The film is modelled by 6 periodic cells, with no surface, which were chosen from 12 for a low energy and a wide gap. First the learned potential PET-MAD-S 1.6 quenched them from the melt at about 70 K/ps, with springs to keep hot anions from pairing. r²SCAN then aged each by keeping whichever of over 100 local disturbances lowered it, and r²SCAN+rVV10 relaxed it to zero stress. Plain r²SCAN then relaxed its atoms once more. Each site is a random Zr atom of a cell. The film only relaxes about the defect, and isn't melted or annealed with it, so an impurity that was there during growth may be bonded otherwise. Our plane-wave PAW DFT code relaxed each charge at fixed volume and spin, first in r²SCAN (500 eV) from distorted starts and from the neighbouring charges' structures, and then in HSE06 (450 eV) from the best of those, at Γ. Spin–orbit coupling and zero-point motion are left out. Charged cells have Kumagai and Oba's correction, and vertical levels that of Gake et al., both in our own code, with the film's dielectric constants from perturbation theory in r²SCAN, at Γ in one to three of its cells.", "known_error": "In our tests, mostly on vacancies, H and main-group guests in oxides and nitrides, a site's thermodynamic level in HSE06 moved by 0.05 eV in VASP at the same structures (root mean square), by 0.2 in a cell four times as large, and by 0.2 with 60% more starts, which moved a mean of six sites by 0.1. Most hardly moved, and a few by 1 eV or more. Those starts moved HSE06's vertical levels by 0.4 eV, and formation energies in both HSE06 and r²SCAN by 0.2, apart from two sites in Si₃N₄. Where we compared them, HSE06's gaps of such cells lay from about 1.5 eV under measured ones (SiO₂ and AlN) to about 1 over (Nb₂O₅), so whether a level near an edge is in a real film's gap isn't settled.", "check_against_measurements": "In HSE06, eleven vertical levels in amorphous oxides were 0.9 eV from measured absorption, photoemission and detrapping energies (root mean square), which misses our bar of 0.6, though an absorption also has the attraction that these leave out. The error in a change was 1.2 eV, against 2.1 for predicting none. HSE06's thermodynamic levels in two silicate glasses failed against redox potentials in melts: under 80% of pairs were in order, and changes were worse than predicting none. A melt compensates each charge and these cells don't, and the errors follow the defect's charge, by about 1 eV for each unit.", "definitions": "A level is the Fermi level at which two relaxed charges are equal in energy, whatever barrier lies between them. A vertical level keeps the atoms of its first charge, and has no attraction between electron and hole. Each method's edges are its own highest filled and lowest empty levels of the same cell with nothing added. They can be tail states, and they and the film's own traps can lie on the miscoordinated atoms that a fast quench leaves. U is the level at which a charge gains an electron less that at which it loses one. It is given only at sites where every carrier is on or beside the defect, and the spin on the Se changes in both steps with no bond between anions made or broken, so its mean needn't be the difference of the mean levels. A carrier counts as spread if under about half of it lies in a sphere of 15 atoms' volume. So small a cell can't hold a shallow, hydrogen-like state. A state with no unpaired electron is spin-restricted. Each method has its own state of each charge, which is the lowest that it found, except that one with a spread carrier has to be 0.7 eV lower to count, and one with a carrier trapped elsewhere 0.5 eV. Charges that weren't tried can be lower, as the film itself can trap further carriers. A bond is any contact within 0.45 Å of the covalent radii's sum that no third atom bridges at over 80°. Formation energies have the Fermi level at the method's own valence edge, and exchange atoms with trigonal Se and ω-Zr. They leave out what the glass itself gained, where undoing the defect shows a gain. If the Se held all the change, its formal valence would be the charge plus 4. An atom's spin or share is that in its Voronoi cell.", "charges_tried": ["+2", "+1", "0", "−1"], "site": "5 of 6", "place_angstrom": [0.25, 5.83, 4.84], "bonds_of_the_Zr_that_was_there_in_r2scan": "O at 2.00, O at 2.08, O at 2.11, O at 2.14, O at 2.19, O at 2.22, O at 2.44 Å", "the_host_cells_atoms_by_number_of_bonds_in_r2scan": {"O": {"2": 2, "3": 42, "4": 27, "5": 1}, "Zr": {"5": 1, "6": 13, "7": 16, "8": 6}}, "structure_before_relaxing_made_from_the_r2scan_host": {"lattice_angstrom": [[11.204, 0.225, 0.148], [0.222, 10.818, -0.21], [0.147, -0.21, 11.094]], "positions_angstrom": {"O1": [10.89, 10.2, 6.5], "O2": [0.36, 4.47, 8.98], "O3": [2.7, 1.7, 4.26], "O4": [1.97, 10.28, 7.81], "O5": [10.08, 2.82, 10.54], "O6": [5.48, 2.83, 4.78], "O7": [5.04, 0.45, 3.21], "O8": [6.17, 8.89, 4.09], "O9": [1.92, 9.09, 10.5], "O10": [4.14, 3.15, 9.76], "O11": [0.84, 1.11, 2.37], "O12": [7.77, 1.85, 2.73], "O13": [2.63, 1.55, 0.39], "O14": [1.19, 3.8, 0.32], "O15": [4.67, 7.08, 9.78], "O16": [3.24, 2.9, 6.46], "O17": [1.28, 7.68, 4.29], "O18": [2.52, 5.21, 7.84], "O19": [7.47, 0.06, 6.06], "O20": [2.7, 5.44, 1.47], "O21": [10.28, 1.81, 4.56], "O22": [6.87, 7.38, 0.7], "O23": [0.3, 4.13, 6.04], "O24": [10.19, 2.56, 7.76], "O25": [10.8, 9.93, 1.43], "O26": [4.38, 7.54, 1.71], "O27": [7.12, 6.85, 3.22], "O28": [11.03, 7.25, 10.78], "O29": [4.79, 0.23, 5.97], "O30": [9.69, 4.94, 4.52], "O31": [9.7, 10.87, 9.05], "O32": [9.7, 5.46, 0.85], "O33": [10.07, 2.91, 2.05], "O34": [9.14, 7.84, 1.9], "O35": [2.51, 10.11, 5.38], "O36": [2.15, 5.13, 4.26], "O37": [9.0, 8.88, 10.55], "O38": [9.23, 0.97, 0.76], "O39": [6.36, 2.26, 7.9], "O40": [8.51, 8.19, 6.68], "O41": [6.8, 10.05, 9.03], "O42": [8.43, 10.26, 3.4], "O43": [9.81, 7.74, 4.38], "O44": [4.18, 0.34, 8.48], "O45": [7.2, 5.64, 5.64], "O46": [0.42, 6.78, 6.59], "O47": [3.89, 7.79, 4.62], "O48": [4.35, 9.53, 10.66], "O49": [1.83, 1.82, 8.64], "O50": [10.95, 10.18, 3.94], "O51": [1.6, 7.66, 1.62], "O52": [2.91, 10.03, 2.82], "O53": [8.48, 4.42, 7.31], "O54": [7.82, 2.66, 5.45], "O55": [4.72, 5.53, 3.45], "O56": [4.66, 5.13, 5.95], "O57": [5.74, 7.42, 6.9], "O58": [7.32, 7.23, 9.29], "O59": [0.99, 1.46, 6.32], "O60": [2.79, 7.69, 7.61], "O61": [0.53, 0.34, 10.2], "O62": [7.14, 1.96, 10.75], "O63": [0.31, 8.46, 8.47], "O64": [6.81, 9.99, 0.74], "O65": [9.6, 6.25, 8.82], "O66": [7.54, 4.67, 2.09], "O67": [2.15, 6.25, 10.26], "O68": [5.98, 4.94, 8.21], "O69": [3.77, 3.03, 2.38], "O70": [11.19, 6.23, 2.79], "O71": [7.97, 4.44, 10.28], "O72": [5.27, 4.54, 0.44], "Zr73": [6.42, 3.89, 6.37], "Zr74": [3.07, 7.94, 0.08], "Zr75": [6.74, 1.24, 4.27], "Zr76": [5.82, 5.89, 1.76], "Zr77": [6.13, 8.51, 10.31], "Zr78": [9.62, 4.12, 9.04], "Zr79": [8.42, 3.24, 0.89], "Zr80": [3.2, 1.03, 2.34], "Zr81": [0.26, 2.06, 0.53], "Zr82": [7.96, 0.06, 10.62], "Zr83": [11.11, 0.8, 8.26], "Zr84": [11.08, 8.49, 2.81], "Zr85": [0.84, 6.49, 8.65], "Zr86": [8.92, 6.85, 10.73], "Zr87": [10.99, 9.47, 10.43], "Zr88": [6.07, 3.49, 9.68], "Zr89": [9.68, 0.8, 2.75], "Zr90": [4.27, 6.28, 7.85], "Zr91": [3.67, 3.69, 4.51], "Zr92": [6.09, 0.3, 7.6], "Zr93": [0.67, 5.75, 0.69], "Zr94": [7.34, 8.83, 2.36], "Zr95": [0.93, 0.61, 4.47], "Zr96": [1.55, 3.49, 7.53], "Zr97": [9.26, 9.5, 5.44], "Zr98": [7.84, 6.55, 7.5], "Zr99": [3.29, 3.73, 0.51], "Zr100": [2.96, 0.88, 6.88], "Zr101": [2.69, -0.08, 9.9], "Zr102": [9.7, 3.31, 5.79], "Zr103": [1.42, 8.63, 6.53], "Zr104": [9.01, 5.92, 2.86], "Zr105": [5.75, 6.85, 4.9], "Zr106": [2.85, 6.77, 3.14], "Zr107": [4.32, 9.78, 4.24], "Se108": [0.25, 5.83, 4.84]}}, "gap_in_hse06_ev": 5.26, "gap_in_r2scan_ev": 4.09, "levels": [{"charges": "+2/+1", "above_valence_edge_in_hse06_ev": 1.46, "below_conduction_edge_in_hse06_ev": 3.79, "above_valence_edge_in_r2scan_ev": 0.55}, {"charges": "+1/0", "above_valence_edge_in_hse06_ev": 0.76, "below_conduction_edge_in_hse06_ev": 4.5, "above_valence_edge_in_r2scan_ev": 0.08}, {"charges": "0/−1", "above_valence_edge_in_hse06_ev": 3.98, "below_conduction_edge_in_hse06_ev": 1.28, "above_valence_edge_in_r2scan_ev": 3.07}, {"charges": "+2/0", "above_valence_edge_in_hse06_ev": 1.11, "below_conduction_edge_in_hse06_ev": 4.15, "above_valence_edge_in_r2scan_ev": 0.32}], "vertical_levels": [{"from_charge": "+2", "to_charge": "+1", "above_valence_edge_in_hse06_ev": 4.22, "below_conduction_edge_in_hse06_ev": 1.04}, {"from_charge": "+1", "to_charge": "0", "above_valence_edge_in_hse06_ev": 2.14, "below_conduction_edge_in_hse06_ev": 3.12}, {"from_charge": "0", "to_charge": "+1", "above_valence_edge_in_hse06_ev": -0.09, "below_conduction_edge_in_hse06_ev": 5.35, "notes_on_hse06": ["Here it lies within the valence band."]}, {"from_charge": "−1", "to_charge": "0", "above_valence_edge_in_hse06_ev": 1.62, "below_conduction_edge_in_hse06_ev": 3.64}], "u_by_charge_in_hse06_ev": {"+1": -0.71, "0": 3.22}, "states_in_hse06": [{"charge": "+2", "unpaired_electrons": 0, "lowest_of_the_charges_tried_at_fermi_levels": "below 1.11 eV", "formation_energy_in_r2scan_ev": 8.95, "correction_included_in_hse06_ev": 0.22, "bonds_of_the_added_Se": "O at 1.63, O at 1.64, O at 1.66, O at 1.68 Å", "other_minima": [{"uncorrected_energy_over_this_in_hse06_ev": 0.06, "unpaired_electrons": 0}, {"uncorrected_energy_over_this_in_hse06_ev": 0.22, "unpaired_electrons": 0}, {"uncorrected_energy_over_this_in_hse06_ev": 0.62, "unpaired_electrons": 2, "carriers": "some trapped elsewhere in the film"}], "unpaired_electrons_tried_in_either_method": [0, 2], "starts": {"HSE06": 4, "r²SCAN": 15}, "largest_force_ev_per_angstrom": 0.017, "relaxed_positions_of_atoms_that_moved_over_0.15_angstrom": {"O2": [0.44, 4.3, 8.95], "O3": [2.71, 1.72, 4.41], "O9": [1.91, 8.98, 10.35], "O10": [3.94, 3.48, 9.7], "O16": [3.22, 2.95, 6.69], "O17": [1.31, 7.89, 4.25], "O18": [2.48, 5.53, 7.86], "O20": [2.48, 5.26, 1.77], "O23": [0.47, 3.9, 6.33], "O24": [9.91, 2.35, 7.83], "O26": [4.25, 7.37, 1.65], "O30": [10.2, 5.06, 4.77], "O31": [9.8, 10.73, 9.13], "O34": [9.04, 7.76, 1.73], "O36": [1.86, 5.14, 4.49], "O40": [8.66, 8.15, 6.68], "O42": [8.32, 10.41, 3.36], "O43": [9.45, 7.99, 4.11], "O46": [0.33, 6.53, 6.34], "O57": [5.91, 7.42, 6.82], "O59": [0.82, 1.34, 6.31], "O60": [3.11, 7.9, 7.12], "O63": [0.4, 8.23, 8.29], "O67": [2.12, 6.11, 10.36], "O70": [11.1, 6.36, 2.78], "Zr85": [0.7, 6.36, 8.79], "Zr90": [4.33, 6.47, 7.74], "Zr91": [3.76, 3.63, 4.64], "Zr96": [2.37, 3.6, 8.43], "Zr99": [3.27, 3.75, 0.7], "Zr102": [9.72, 3.06, 5.96], "Se108": [0.45, 5.21, 5.37]}}, {"charge": "+1", "unpaired_electrons": 1, "carriers": "on or beside the defect", "formation_energy_in_r2scan_ev": 9.51, "correction_included_in_hse06_ev": 0.01, "bonds_of_the_added_Se": "O at 1.69, O at 1.70, O at 1.71, O at 2.04 Å", "atoms_with_most_spin": [{"atom": "O17", "spin": 0.35, "from_the_added_atom_angstrom": 2.0, "bonds": "Se at 2.04, Zr at 2.31, Zr at 2.33, Zr at 2.50 Å"}, {"atom": "O23", "spin": 0.27, "from_the_added_atom_angstrom": 1.7, "bonds": "Se at 1.70, Zr at 2.21 Å"}, {"atom": "Se108", "spin": 0.22}], "other_minima": [{"uncorrected_energy_over_this_in_hse06_ev": -0.32, "unpaired_electrons": 1, "carriers": "some trapped elsewhere in the film"}], "unpaired_electrons_tried_in_either_method": [1], "starts": {"HSE06": 3, "r²SCAN": 23}, "largest_force_ev_per_angstrom": 0.03, "relaxed_positions_of_atoms_that_moved_over_0.15_angstrom": {"O2": [0.49, 4.33, 8.8], "O3": [2.67, 1.69, 4.45], "O7": [5.03, 0.55, 3.34], "O10": [3.95, 3.37, 9.75], "O12": [7.78, 2.04, 2.73], "O16": [3.25, 2.97, 6.71], "O17": [1.12, 7.62, 4.38], "O18": [2.62, 5.55, 7.97], "O20": [2.48, 5.26, 1.77], "O23": [0.28, 4.28, 5.83], "O24": [9.99, 2.53, 7.68], "O26": [4.28, 7.38, 1.62], "O29": [4.69, 0.21, 6.08], "O30": [9.42, 4.79, 4.38], "O34": [9.13, 7.74, 1.67], "O36": [2.2, 5.33, 4.58], "O40": [8.82, 8.15, 6.65], "O42": [8.33, 10.51, 3.4], "O43": [9.25, 8.16, 4.0], "O46": [0.68, 6.65, 6.59], "O52": [3.04, 9.97, 2.81], "O57": [5.94, 7.51, 6.82], "O60": [3.14, 8.01, 7.3], "O63": [0.38, 8.31, 8.4], "O66": [7.53, 4.68, 1.92], "O67": [2.13, 6.13, 10.39], "O69": [3.72, 3.03, 2.57], "Zr80": [3.12, 1.03, 2.47], "Zr85": [0.76, 6.37, 8.78], "Zr90": [4.39, 6.54, 7.79], "Zr91": [3.68, 3.66, 4.67], "Zr94": [7.53, 8.79, 2.46], "Zr95": [0.81, 0.61, 4.58], "Zr96": [2.44, 3.62, 8.46], "Zr97": [9.22, 9.66, 5.44], "Zr99": [3.27, 3.74, 0.73], "Se108": [0.64, 5.79, 5.13]}}, {"charge": "0", "unpaired_electrons": 0, "carriers": "on or beside the defect", "lowest_of_the_charges_tried_at_fermi_levels": "above 1.11 eV and below 3.98 eV", "formation_energy_in_r2scan_ev": 9.59, "bonds_of_the_added_Se": "O at 1.68, O at 1.72, O at 1.76 Å", "unpaired_electrons_tried_in_either_method": [0, 2], "starts": {"HSE06": 3, "r²SCAN": 32}, "largest_force_ev_per_angstrom": 0.016, "relaxed_positions_of_atoms_that_moved_over_0.15_angstrom": {"O2": [0.5, 4.32, 8.86], "O3": [2.67, 1.72, 4.42], "O7": [5.04, 0.56, 3.32], "O10": [3.95, 3.38, 9.75], "O12": [7.78, 2.05, 2.72], "O16": [3.26, 2.96, 6.71], "O17": [1.24, 7.85, 4.28], "O18": [2.64, 5.53, 7.98], "O20": [2.48, 5.28, 1.77], "O24": [9.99, 2.47, 7.71], "O26": [4.27, 7.38, 1.67], "O30": [9.48, 4.76, 4.39], "O34": [9.11, 7.72, 1.66], "O36": [2.13, 5.27, 4.6], "O40": [8.82, 8.12, 6.64], "O42": [8.32, 10.51, 3.41], "O43": [9.27, 8.16, 4.0], "O46": [0.71, 6.62, 6.57], "O52": [3.07, 9.99, 2.79], "O57": [5.96, 7.49, 6.83], "O60": [3.15, 7.99, 7.27], "O63": [0.41, 8.31, 8.39], "O64": [6.96, 9.95, 0.76], "O66": [7.54, 4.69, 1.93], "O67": [2.14, 6.14, 10.38], "O69": [3.74, 3.04, 2.54], "O70": [11.07, 6.34, 2.76], "Zr85": [0.77, 6.37, 8.75], "Zr90": [4.39, 6.53, 7.79], "Zr94": [7.56, 8.78, 2.46], "Zr96": [2.43, 3.61, 8.44], "Zr99": [3.27, 3.76, 0.73], "Se108": [0.51, 5.6, 5.19]}}, {"charge": "−1", "unpaired_electrons": 1, "carriers": "on or beside the defect", "lowest_of_the_charges_tried_at_fermi_levels": "above 3.98 eV", "formation_energy_in_r2scan_ev": 12.66, "correction_included_in_hse06_ev": 0.13, "bonds_of_the_added_Se": "O at 1.71, O at 1.76 Å", "atoms_with_most_spin": [{"atom": "Se108", "spin": 0.6}, {"atom": "O46", "spin": 0.11, "from_the_added_atom_angstrom": 1.7, "bonds": "Se at 1.71, Zr at 2.17, Zr at 2.18 Å"}], "other_minima": [{"uncorrected_energy_over_this_in_hse06_ev": 0.14, "unpaired_electrons": 1}, {"uncorrected_energy_over_this_in_hse06_ev": 0.8, "unpaired_electrons": 1, "carriers": "some trapped elsewhere in the film"}], "unpaired_electrons_tried_in_either_method": [1], "starts": {"HSE06": 3, "r²SCAN": 17}, "largest_force_ev_per_angstrom": 0.014, "relaxed_positions_of_atoms_that_moved_over_0.15_angstrom": {"O10": [4.19, 2.91, 9.91], "O12": [7.78, 2.01, 2.69], "O17": [1.16, 7.83, 4.36], "O18": [2.66, 5.15, 7.94], "O20": [2.57, 5.35, 1.64], "O23": [0.17, 4.25, 6.05], "O30": [9.47, 4.72, 4.34], "O34": [9.14, 7.75, 1.68], "O36": [2.31, 5.11, 4.38], "O40": [8.7, 8.17, 6.64], "O42": [8.34, 10.49, 3.41], "O43": [9.29, 8.13, 4.03], "O46": [0.62, 6.66, 6.63], "O64": [6.99, 9.97, 0.78], "O66": [7.51, 4.69, 1.92], "O67": [2.27, 6.18, 10.39], "O70": [11.07, 6.32, 2.75], "O72": [5.16, 4.68, 0.35], "Zr85": [1.08, 6.51, 8.75], "Zr94": [7.55, 8.77, 2.46], "Zr106": [2.74, 6.72, 3.25], "Se108": [0.09, 5.81, 5.25]}}]}